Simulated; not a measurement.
{"material": "Be₅Au on Si(110)", "family": "metallic compounds on silicon and germanium", "design": {"semiconductor": "Si", "face": "(110)", "contact": "Be5Au"}, "name": "Be₅Au on Si(110)", "semiconductor": "Si", "semiconductor_face": "(110)", "contact": "Be5Au", "contact_structure": "relaxed from COD 1510596", "contact_space_group": "F-43m", "spin": "none, so any magnetic order is left out", "terminating_element": null, "segregated_element": null, "method": "Periodic cells of alternating semiconductor and contact, each with two interfaces and its own orientation of the contact, which takes the strain. The learned potential PET-MAD chose each cell's endings and arrangement. Our DFT code then relaxed all but the semiconductor's middle in r²SCAN (PAW, 480 eV). A barrier joins r²SCAN's Fermi level to the bulk's HSE06 band edges through the electrostatic potential in that middle, with spin–orbit coupling in the valence edge. It and the interface energy are means of the cell's two interfaces. The interface energy is against the bulk semiconductor and the strained contact, whose strain energy is the learned potential's, at the chemical potentials given, and against the pure element for any added atoms. A relaxation has settled once its forces are under 0.12 eV/Å and the next step promises under 0.03 eV, or once they are under 0.35 eV/Å and two steps have gained under 0.03 eV.", "check_against_measurements": {"summary": "This method failed its comparison with measurements on such contacts. Against published barriers of 12 compound contacts on Si and Ge, half of them sputtered nitrides and most with one reading, it was 0.30 eV off (root mean square). The difference between two contacts was 0.36 eV off, which is worse than the 0.26 eV of predicting none, and had the right sign in only 7 of 18 pairs that differ by 0.2 eV or more. Three of the nitrides, including the worst miss, had an amorphous layer at the interface, which the calculation lacks, but it fails without them too. SiGe and interface energies are unchecked. So these values are this method's, and aren't known to be a real contact's.", "properties": {}}, "notes": ["every interface is clean and at 0 K; the search lets the outer 3 to 4 Å of each crystal mix, which for a reactive metal can take up most or all of the contact, as that may be only 11 Å thick", "the search is short and can miss the lowest arrangement, and the barriers have no image lowering or band bending", "the k-mesh is shifted to leave out the zone's centre, so states at a band's very edge aren't sampled; a negative barrier means that the Fermi level lies in the band, and its size is rough", "VASP supplied the band edges' small steps from the k-mesh to the true extrema, and the spin–orbit shift"], "electron_barrier_eV": 0.52, "hole_barrier_eV": 0.6, "hse06_band_gap_eV": 1.12, "interface_energy_J_per_m2": 0.96, "values_are": "means over the cells", "cells_without_a_result": 0, "barrier_standard_error_eV": 0.1, "barrier_standard_error_is": "from the 0.14 eV by which such a contact's cells usually scatter", "chemical_potentials_against_the_elements_eV": {"Si": 0.0, "Be": -0.05, "Au": -0.27}, "cells": [{"contact_face": "(111)", "contact_strains_percent": [3.0, 0.9], "area_angstrom2": 83.7, "formula": "Au23Be83Si112", "electron_barrier_eV": 0.51, "hole_barrier_eV": 0.61, "interface_energy_J_per_m2": 0.87, "rough_electron_barriers_at_the_semiconductors_upper_and_lower_faces_from_the_field_in_its_middle_eV": [0.59, 0.43], "k_mesh": [4, 4, 1], "largest_force_eV_per_angstrom": 0.052, "relaxation_settled": true, "thickest_mixed_layer_angstrom": 0.0, "contact_atoms": 106, "contact_atoms_over_3.6_angstrom_from_the_semiconductors": 77, "structure_from_the_learned_potential": {"lattice_angstrom": [[-7.693, 0.0, 0.0], [-3.846, -10.879, 0.0], [-1.055, 3.785, 40.136]], "species": ["Be", "Be", "Be", "Be", "Be", "Be", "Be", "Be", "Be", "Be", "Be", "Be", "Be", "Be", "Be", "Be", "Be", "Be", "Be", "Be", "Be", "Be", "Be", "Be", "Be", "Au", "Au", "Au", "Au", "Au", "Au", "Si", "Si", "Si", "Si", "Si", "Si", "Si", "Si", "Si", "Si", "Si", "Si", "Si", "Si", "Si", "Si", "Si", "Si", "Si", "Si", "Si", "Si", "Si", "Si", "Si", "Si", "Si", "Si", "Si", "Si", "Si", "Si", "Si", "Si", "Si", "Si", "Si", "Si", "Si", "Si", "Si", "Si", "Si", "Si", "Si", "Si", "Si", "Si", "Si", "Si", "Si", "Si", "Si", "Si", "Si", "Si", "Si", "Si", "Si", "Si", "Si", "Si", "Si", "Si", "Si", "Si", "Si", "Si", "Si", "Si", "Si", "Si", "Si", "Si", "Si", "Si", "Si", "Si", "Si", "Si", "Si", "Si", "Si", "Si", "Si", "Si", "Si", "Si", "Si", "Si", "Si", "Si", "Si", "Si", "Si", "Si", "Si", "Si", "Si", "Si", "Si", "Si", "Si", "Si", "Si", "Si", "Si", "Si", "Si", "Si", "Si", "Si", "Au", "Au", "Be", "Be", "Be", "Be", "Be", "Be", "Be", "Be", "Au", "Au", "Au", "Au", "Au", "Be", "Be", "Be", "Be", "Be", "Be", "Be", "Be", "Be", "Be", "Be", "Be", "Be", "Be", "Be", "Be", "Be", "Be", "Be", "Be", "Be", "Be", "Be", "Be", "Be", "Au", "Au", "Au", "Au", "Au", "Be", "Be", "Be", "Be", "Be", "Be", "Be", "Be", "Be", "Be", "Be", "Be", "Be", "Be", "Be", "Be", "Be", "Be", "Be", "Be", "Be", "Be", "Be", "Be", "Be", "Au", "Au", "Au", "Au", "Au"], "cartesian_positions_angstrom": [[-2.055, -3.02, -17.692], [-7.88, -6.284, -17.677], [-2.048, -0.877, -17.662], [-7.877, -10.665, -17.649], [-9.773, -7.361, -17.638], [-2.083, -5.211, -17.643], [-4.04, -4.086, -17.617], [-5.92, -9.559, -17.62], [-9.76, -9.579, -17.6], [-7.85, -1.953, -17.588], [-5.937, -7.39, -17.567], [-5.935, -5.185, -17.56], [-5.939, -3.013, -17.547], [-4.001, -8.487, -17.547], [-5.929, -0.859, -17.529], [-7.85, -8.471, -16.432], [-7.898, -4.087, -16.412], [-3.987, -1.926, -16.392], [-4.027, -10.729, -16.384], [-3.897, -6.303, -16.178], [-9.12, -6.263, -15.765], [-1.454, -1.992, -15.77], [-5.391, -8.574, -15.746], [-5.24, -3.988, -15.709], [-9.071, -10.655, -15.655], [-2.701, -4.032, -15.653], [-6.598, -10.768, -15.64], [-6.8, -6.279, -15.58], [-10.187, -8.438, -15.56], [-6.719, -1.883, -15.344], [-4.616, -7.288, -14.03], [-4.045, -4.994, -13.623], [-5.505, -9.659, -13.52], [-6.067, -3.736, -13.524], [-7.468, -0.247, -13.472], [-7.705, -5.46, -13.432], [-9.629, -9.487, -13.426], [-7.666, -10.737, -13.424], [-1.897, -4.077, -13.35], [-3.86, -6.818, -11.587], [-3.826, -1.322, -11.587], [-5.74, -8.232, -11.543], [-7.642, -6.838, -11.541], [-1.901, -2.656, -11.517], [-9.608, -8.124, -11.519], [-5.757, -2.654, -11.477], [-7.661, -1.347, -11.439], [-3.844, -5.425, -9.67], [-1.912, -4.08, -9.633], [-7.677, -5.448, -9.629], [-5.758, -4.082, -9.617], [-7.69, -10.874, -9.624], [-9.602, -9.496, -9.597], [-5.766, -9.532, -9.579], [-3.834, -10.842, -9.564], [-3.839, -6.789, -7.724], [-1.919, -2.724, -7.698], [-5.761, -2.723, -7.691], [-3.841, -1.362, -7.701], [-7.687, -6.782, -7.687], [-5.768, -8.14, -7.687], [-9.606, -8.142, -7.681], [-7.684, -1.364, -7.678], [-9.613, -9.518, -5.768], [-5.766, -9.516, -5.772], [-5.763, -4.08, -5.768], [-1.922, -4.078, -5.77], [-7.69, -5.43, -5.762], [-3.843, -5.44, -5.78], [-3.843, 0.001, -5.773], [0.002, 0.002, -5.763], [-7.693, -6.8, -3.846], [-3.846, -6.8, -3.846], [-3.846, -1.36, -3.846], [-7.693, -1.36, -3.846], [-5.77, -2.72, -3.846], [-1.923, -2.72, -3.846], [-5.77, -8.159, -3.846], [-9.616, -8.159, -3.846], [-5.77, -4.08, -1.923], [-1.923, -4.08, -1.923], [-5.77, -9.519, -1.923], [-9.616, -9.519, -1.923], [-3.846, 0.0, -1.923], [0.0, 0.0, -1.923], [-3.846, -5.44, -1.923], [-7.693, -5.44, -1.923], [-3.846, -1.36, 0.0], [-7.693, -1.36, 0.0], [-3.846, -6.8, 0.0], [-7.693, -6.8, 0.0], [-5.77, -8.159, 0.0], [-9.616, -8.159, 0.0], [-1.923, -2.72, 0.0], [-5.77, -2.72, 0.0], [-5.77, -9.519, 1.923], [-9.616, -9.519, 1.923], [-1.923, -4.08, 1.923], [-5.77, -4.08, 1.923], [-3.846, -5.44, 1.923], [-7.693, -5.44, 1.923], [0.0, 0.0, 1.923], [-3.846, 0.0, 1.923], [-3.846, -6.8, 3.846], [-7.693, -6.8, 3.846], [-7.693, -1.36, 3.846], [-3.846, -1.36, 3.846], [-1.923, -2.72, 3.846], [-5.77, -2.72, 3.846], [-9.616, -8.159, 3.846], [-5.77, -8.159, 3.846], [-1.934, -4.089, 5.754], [-5.764, -4.079, 5.774], [-9.621, -9.523, 5.765], [-5.771, -9.526, 5.776], [-0.001, 0.002, 5.754], [-3.855, 0.001, 5.793], [-7.693, -5.438, 5.76], [-3.851, -5.465, 5.796], [-1.952, -2.687, 7.638], [-7.688, -6.833, 7.65], [-7.706, -1.345, 7.674], [-5.77, -2.697, 7.693], [-3.848, -6.851, 7.728], [-9.598, -8.197, 7.708], [-5.785, -8.204, 7.73], [-3.856, -1.328, 7.756], [-7.725, -5.399, 9.486], [-1.955, -4.091, 9.496], [-5.773, -4.119, 9.568], [-3.851, -10.835, 9.577], [-3.855, -5.456, 9.641], [-9.59, -9.556, 9.647], [-5.795, -9.502, 9.722], [-3.83, -0.064, 9.792], [-7.602, -1.338, 11.436], [-1.748, -2.838, 11.452], [-7.854, -6.572, 11.479], [-3.877, -6.837, 11.546], [-9.594, -8.169, 11.54], [-5.856, -2.906, 11.562], [-5.969, -8.044, 11.619], [-3.814, -1.567, 11.722], [-8.794, -4.706, 13.032], [-1.183, -0.288, 13.283], [-6.288, -4.476, 13.507], [-9.015, -9.052, 13.524], [-4.985, -6.95, 13.551], [-2.61, -6.877, 13.565], [-5.005, -2.582, 13.604], [-6.287, -9.055, 13.605], [-2.558, -2.584, 13.616], [-6.469, -0.317, 13.629], [-3.974, -0.332, 14.021], [-3.826, -4.701, 14.351], [-7.562, -6.897, 14.38], [-3.721, -8.983, 14.496], [-7.534, -2.528, 14.532], [-7.638, -9.075, 15.427], [-5.689, -5.778, 15.448], [-9.538, -5.765, 15.444], [-1.843, -3.609, 15.471], [-9.536, -10.13, 15.474], [-5.711, -10.138, 15.475], [-9.511, -7.937, 15.481], [-1.85, -1.433, 15.481], [-7.612, -4.7, 15.483], [-5.674, -1.417, 15.499], [-5.696, -7.954, 15.503], [-3.764, -2.514, 15.5], [-3.776, -6.846, 15.524], [-5.664, -3.61, 15.535], [-7.62, -0.325, 15.566], [-3.79, -9.053, 16.943], [-7.604, -6.84, 16.846], [-3.734, -4.699, 16.867], [-7.643, -2.491, 16.943], [-3.734, -0.335, 16.754], [-5.071, -6.852, 17.268], [-8.915, -4.695, 17.242], [-5.03, -2.5, 17.274], [-1.259, -0.332, 17.257], [-8.879, -9.051, 17.253], [-6.33, -0.332, 17.707], [-6.36, -9.034, 17.689], [-2.493, -6.87, 17.675], [-6.346, -4.686, 17.686], [-2.503, -2.518, 17.704], [-4.411, -7.952, 19.016], [-8.257, -5.777, 18.993], [-4.415, -3.604, 19.016], [-0.565, -1.423, 19.008], [-8.263, -10.13, 19.005], [-4.42, -10.119, 19.014], [-8.256, -7.948, 18.996], [-4.416, -5.772, 19.011], [-8.255, -3.595, 19.001], [-4.413, -1.424, 19.016], [-10.19, -9.037, 19.009], [-6.345, -6.86, 19.006], [-2.502, -4.689, 19.011], [-6.343, -2.507, 19.009], [-2.504, -0.336, 19.019], [-6.321, -0.343, 20.388], [-6.31, -9.032, 20.369], [-2.489, -6.863, 20.392], [-6.314, -4.673, 20.376], [-2.507, -2.521, 20.407], [-3.769, -9.032, 20.78], [-7.622, -6.856, 20.736], [-3.802, -4.695, 20.761], [-7.596, -2.509, 20.763], [-3.804, -0.337, 20.739], [-5.083, -2.51, 21.239], [-1.209, -0.333, 21.182], [-8.919, -9.034, 21.186], [-5.057, -6.862, 21.204], [-8.909, -4.693, 21.174]]}, "structure_relaxed_in_r2scan": {"lattice_angstrom": [[-7.693, 0.0, 0.0], [-3.846, -10.879, 0.0], [-1.048, 3.785, 40.134]], "species": ["Be", "Be", "Be", "Be", "Be", "Be", "Be", "Be", "Be", "Be", "Be", "Be", "Be", "Be", "Be", "Be", "Be", "Be", "Be", "Be", "Be", "Be", "Be", "Be", "Be", "Au", "Au", "Au", "Au", "Au", "Au", "Si", "Si", "Si", "Si", "Si", "Si", "Si", "Si", "Si", "Si", "Si", "Si", "Si", "Si", "Si", "Si", "Si", "Si", "Si", "Si", "Si", "Si", "Si", "Si", "Si", "Si", "Si", "Si", "Si", "Si", "Si", "Si", "Si", "Si", "Si", "Si", "Si", "Si", "Si", "Si", "Si", "Si", "Si", "Si", "Si", "Si", "Si", "Si", "Si", "Si", "Si", "Si", "Si", "Si", "Si", "Si", "Si", "Si", "Si", "Si", "Si", "Si", "Si", "Si", "Si", "Si", "Si", "Si", "Si", "Si", "Si", "Si", "Si", "Si", "Si", "Si", "Si", "Si", "Si", "Si", "Si", "Si", "Si", "Si", "Si", "Si", "Si", "Si", "Si", "Si", "Si", "Si", "Si", "Si", "Si", "Si", "Si", "Si", "Si", "Si", "Si", "Si", "Si", "Si", "Si", "Si", "Si", "Si", "Si", "Si", "Si", "Si", "Au", "Au", "Be", "Be", "Be", "Be", "Be", "Be", "Be", "Be", "Au", "Au", "Au", "Au", "Au", "Be", "Be", "Be", "Be", "Be", "Be", "Be", "Be", "Be", "Be", "Be", "Be", "Be", "Be", "Be", "Be", "Be", "Be", "Be", "Be", "Be", "Be", "Be", "Be", "Be", "Au", "Au", "Au", "Au", "Au", "Be", "Be", "Be", "Be", "Be", "Be", "Be", "Be", "Be", "Be", "Be", "Be", "Be", "Be", "Be", "Be", "Be", "Be", "Be", "Be", "Be", "Be", "Be", "Be", "Be", "Au", "Au", "Au", "Au", "Au"], "cartesian_positions_angstrom": [[-2.068, -3.038, -17.67], [-7.889, -6.311, -17.678], [-2.061, -0.889, -17.632], [-7.884, -10.653, -17.645], [-9.776, -7.38, -17.617], [-2.095, -5.224, -17.629], [-4.037, -4.099, -17.612], [-5.94, -9.568, -17.612], [-9.762, -9.592, -17.601], [-7.857, -1.976, -17.553], [-5.952, -7.399, -17.556], [-5.936, -5.196, -17.552], [-5.952, -3.023, -17.528], [-3.999, -8.496, -17.533], [-5.936, -0.873, -17.513], [-7.848, -8.472, -16.453], [-7.908, -4.103, -16.41], [-4.015, -1.952, -16.319], [-4.058, -10.743, -16.344], [-3.97, -6.315, -16.145], [-9.098, -6.297, -15.789], [-1.465, -2.017, -15.753], [-5.378, -8.585, -15.76], [-5.237, -4.04, -15.717], [-9.07, -10.627, -15.68], [-2.725, -4.045, -15.641], [-6.617, -10.75, -15.634], [-6.78, -6.292, -15.597], [-10.209, -8.463, -15.569], [-6.667, -1.918, -15.358], [-4.637, -7.303, -14.003], [-4.045, -4.984, -13.578], [-5.48, -9.709, -13.537], [-6.065, -3.714, -13.498], [-7.417, -0.268, -13.471], [-7.672, -5.45, -13.456], [-9.623, -9.484, -13.416], [-7.638, -10.719, -13.391], [-1.891, -4.096, -13.346], [-3.852, -6.793, -11.576], [-3.823, -1.332, -11.585], [-5.722, -8.198, -11.558], [-7.634, -6.819, -11.561], [-1.898, -2.664, -11.521], [-9.599, -8.103, -11.533], [-5.763, -2.641, -11.465], [-7.671, -1.345, -11.434], [-3.845, -5.409, -9.662], [-1.91, -4.076, -9.643], [-7.674, -5.442, -9.64], [-5.76, -4.072, -9.617], [-7.69, -10.87, -9.642], [-9.599, -9.484, -9.618], [-5.764, -9.529, -9.612], [-3.831, -10.836, -9.573], [-3.836, -6.793, -7.733], [-1.914, -2.722, -7.706], [-5.761, -2.717, -7.692], [-3.838, -1.356, -7.711], [-7.687, -6.776, -7.696], [-5.769, -8.137, -7.709], [-9.602, -8.144, -7.691], [-7.683, -1.356, -7.685], [-9.612, -9.515, -5.773], [-5.765, -9.511, -5.782], [-5.762, -4.076, -5.769], [-1.923, -4.074, -5.775], [-7.689, -5.43, -5.767], [-3.843, -5.442, -5.787], [-3.841, 0.002, -5.779], [0.003, 0.003, -5.766], [-7.693, -6.8, -3.846], [-3.846, -6.8, -3.846], [-3.846, -1.36, -3.846], [-7.693, -1.36, -3.846], [-5.77, -2.72, -3.846], [-1.923, -2.72, -3.846], [-5.77, -8.159, -3.846], [-9.616, -8.159, -3.846], [-5.77, -4.08, -1.923], [-1.923, -4.08, -1.923], [-5.77, -9.519, -1.923], [-9.616, -9.519, -1.923], [-3.846, 0.0, -1.923], [0.0, 0.0, -1.923], [-3.846, -5.44, -1.923], [-7.693, -5.44, -1.923], [-3.846, -1.36, 0.0], [-7.693, -1.36, 0.0], [-3.846, -6.8, 0.0], [-7.693, -6.8, 0.0], [-5.77, -8.159, 0.0], [-9.616, -8.159, 0.0], [-1.923, -2.72, 0.0], [-5.77, -2.72, 0.0], [-5.77, -9.519, 1.923], [-9.616, -9.519, 1.923], [-1.923, -4.08, 1.923], [-5.77, -4.08, 1.923], [-3.846, -5.44, 1.923], [-7.693, -5.44, 1.923], [0.0, 0.0, 1.923], [-3.846, 0.0, 1.923], [-3.846, -6.8, 3.846], [-7.693, -6.8, 3.846], [-7.693, -1.36, 3.846], [-3.846, -1.36, 3.846], [-1.923, -2.72, 3.846], [-5.77, -2.72, 3.846], [-9.616, -8.159, 3.846], [-5.77, -8.159, 3.846], [-1.936, -4.085, 5.755], [-5.765, -4.07, 5.785], [-9.622, -9.516, 5.772], [-5.772, -9.523, 5.778], [-0.002, 0.003, 5.758], [-3.855, 0.01, 5.785], [-7.691, -5.432, 5.753], [-3.854, -5.461, 5.797], [-1.957, -2.678, 7.634], [-7.687, -6.822, 7.642], [-7.712, -1.337, 7.684], [-5.766, -2.681, 7.706], [-3.854, -6.84, 7.735], [-9.602, -8.184, 7.718], [-5.786, -8.196, 7.731], [-3.855, -1.315, 7.742], [-7.718, -5.374, 9.459], [-1.965, -4.092, 9.474], [-5.767, -4.096, 9.581], [-3.86, -10.83, 9.592], [-3.86, -5.456, 9.647], [-9.594, -9.555, 9.648], [-5.808, -9.49, 9.722], [-3.834, -0.06, 9.772], [-7.667, -1.342, 11.444], [-1.772, -2.884, 11.438], [-7.871, -6.529, 11.443], [-3.867, -6.851, 11.542], [-9.568, -8.156, 11.539], [-5.871, -2.882, 11.581], [-5.976, -8.006, 11.609], [-3.82, -1.562, 11.685], [-8.79, -4.708, 13.088], [-1.141, -0.305, 13.352], [-6.302, -4.444, 13.523], [-9.019, -9.043, 13.549], [-4.968, -6.955, 13.594], [-2.616, -6.887, 13.584], [-5.028, -2.587, 13.648], [-6.265, -9.051, 13.604], [-2.518, -2.595, 13.64], [-6.472, -0.317, 13.654], [-3.964, -0.348, 14.019], [-3.839, -4.686, 14.344], [-7.551, -6.925, 14.385], [-3.707, -8.956, 14.502], [-7.498, -2.534, 14.597], [-7.634, -9.095, 15.401], [-5.685, -5.794, 15.432], [-9.53, -5.754, 15.412], [-1.824, -3.611, 15.455], [-9.529, -10.118, 15.459], [-5.691, -10.139, 15.465], [-9.498, -7.933, 15.486], [-1.85, -1.436, 15.469], [-7.614, -4.708, 15.476], [-5.649, -1.412, 15.496], [-5.678, -7.964, 15.503], [-3.749, -2.518, 15.504], [-3.768, -6.843, 15.538], [-5.638, -3.62, 15.553], [-7.612, -0.305, 15.592], [-3.821, -9.066, 16.961], [-7.632, -6.818, 16.867], [-3.775, -4.674, 16.875], [-7.672, -2.503, 16.981], [-3.761, -0.338, 16.73], [-5.069, -6.87, 17.273], [-8.91, -4.708, 17.237], [-5.012, -2.515, 17.285], [-1.262, -0.337, 17.265], [-8.869, -9.069, 17.25], [-6.316, -0.348, 17.704], [-6.373, -9.046, 17.681], [-2.482, -6.866, 17.69], [-6.343, -4.699, 17.684], [-2.495, -2.512, 17.741], [-4.406, -7.957, 19.015], [-8.251, -5.785, 18.986], [-4.416, -3.607, 19.022], [-0.569, -1.428, 19.004], [-8.267, -10.134, 19.006], [-4.414, -10.126, 19.008], [-8.265, -7.953, 18.99], [-4.419, -5.782, 18.998], [-8.263, -3.594, 18.996], [-4.415, -1.429, 19.017], [-10.191, -9.042, 19.008], [-6.341, -6.876, 18.998], [-2.506, -4.696, 19.0], [-6.337, -2.513, 19.004], [-2.502, -0.328, 19.021], [-6.328, -0.34, 20.38], [-6.318, -9.048, 20.364], [-2.496, -6.878, 20.386], [-6.325, -4.686, 20.396], [-2.506, -2.535, 20.416], [-3.77, -9.04, 20.787], [-7.615, -6.868, 20.738], [-3.802, -4.707, 20.765], [-7.596, -2.505, 20.76], [-3.802, -0.339, 20.743], [-5.091, -2.525, 21.224], [-1.202, -0.328, 21.168], [-8.92, -9.043, 21.182], [-5.062, -6.877, 21.192], [-8.903, -4.713, 21.13]]}}, {"contact_face": "(110)", "contact_strains_percent": [3.0, 3.0], "area_angstrom2": 83.7, "formula": "Au22Be90Si112", "electron_barrier_eV": 0.52, "hole_barrier_eV": 0.6, "interface_energy_J_per_m2": 1.04, "k_mesh": [4, 4, 1], "largest_force_eV_per_angstrom": 0.061, "relaxation_settled": true, "thickest_mixed_layer_angstrom": 0.0, "contact_atoms": 112, "contact_atoms_over_3.6_angstrom_from_the_semiconductors": 84, "structure_from_the_learned_potential": {"lattice_angstrom": [[7.693, 0.0, 0.0], [0.0, 10.879, 0.0], [0.689, 4.308, 40.806]], "species": ["Be", "Be", "Be", "Be", "Be", "Be", "Au", "Be", "Be", "Be", "Au", "Be", "Be", "Be", "Be", "Be", "Au", "Be", "Be", "Be", "Be", "Be", "Be", "Be", "Au", "Au", "Be", "Au", "Be", "Be", "Au", "Be", "Be", "Si", "Si", "Si", "Si", "Si", "Si", "Si", "Si", "Si", "Si", "Si", "Si", "Si", "Si", "Si", "Si", "Si", "Si", "Si", "Si", "Si", "Si", "Si", "Si", "Si", "Si", "Si", "Si", "Si", "Si", "Si", "Si", "Si", "Si", "Si", "Si", "Si", "Si", "Si", "Si", "Si", "Si", "Si", "Si", "Si", "Si", "Si", "Si", "Si", "Si", "Si", "Si", "Si", "Si", "Si", "Si", "Si", "Si", "Si", "Si", "Si", "Si", "Si", "Si", "Si", "Si", "Si", "Si", "Si", "Si", "Si", "Si", "Si", "Si", "Si", "Si", "Si", "Si", "Si", "Si", "Si", "Si", "Si", "Si", "Si", "Si", "Si", "Si", "Si", "Si", "Si", "Si", "Si", "Si", "Si", "Si", "Si", "Si", "Si", "Si", "Si", "Si", "Si", "Si", "Si", "Si", "Si", "Si", "Si", "Si", "Si", "Si", "Be", "Be", "Be", "Au", "Be", "Be", "Au", "Au", "Be", "Be", "Be", "Be", "Be", "Be", "Be", "Au", "Be", "Be", "Be", "Be", "Au", "Au", "Be", "Be", "Be", "Be", "Be", "Be", "Be", "Be", "Be", "Be", "Be", "Be", "Be", "Be", "Be", "Be", "Be", "Be", "Au", "Au", "Au", "Be", "Be", "Be", "Be", "Be", "Be", "Be", "Be", "Be", "Be", "Be", "Be", "Be", "Be", "Be", "Au", "Au", "Au", "Be", "Be", "Be", "Be", "Be", "Be", "Be", "Be", "Be", "Be", "Be", "Be", "Be", "Be", "Be", "Au", "Au", "Au"], "cartesian_positions_angstrom": [[3.856, 4.429, -18.285], [2.545, 0.765, -18.196], [5.183, 8.064, -18.203], [0.017, 4.474, -18.211], [6.359, 0.812, -18.166], [1.237, 8.024, -18.171], [4.351, 2.115, -17.266], [6.989, 6.649, -17.245], [3.253, 8.025, -17.206], [4.532, 6.258, -17.217], [1.964, 5.823, -17.213], [5.781, 4.448, -17.212], [2.054, 3.244, -17.204], [4.6, 10.41, -17.165], [0.62, 0.773, -17.154], [7.059, 2.648, -17.164], [7.042, 9.427, -17.124], [1.866, 9.836, -17.078], [3.836, 4.467, -16.137], [2.641, 0.739, -15.986], [1.505, 7.904, -15.971], [5.266, 7.996, -15.986], [7.649, 4.564, -15.993], [6.369, 0.945, -15.929], [0.84, 2.326, -15.352], [3.423, 9.388, -15.288], [3.255, 6.662, -15.16], [5.713, 5.846, -15.081], [1.894, 4.619, -15.06], [3.16, 2.747, -14.981], [5.616, 3.037, -14.951], [0.187, 9.19, -14.838], [5.789, 9.898, -14.831], [3.768, 4.759, -13.824], [6.433, 7.769, -13.769], [1.267, 7.401, -13.747], [0.131, 5.283, -13.752], [5.841, 1.185, -13.43], [2.047, 1.34, -13.361], [3.88, 10.768, -13.341], [0.122, 10.8, -13.336], [7.694, 4.082, -11.672], [3.876, 4.024, -11.584], [1.866, 8.203, -11.567], [5.802, 2.668, -11.557], [5.83, 8.234, -11.535], [1.929, 2.732, -11.488], [3.837, 9.465, -11.442], [0.023, 9.616, -11.323], [1.917, 6.769, -9.696], [3.866, 5.449, -9.695], [7.696, 5.407, -9.7], [5.799, 6.785, -9.68], [5.772, 1.382, -9.574], [3.848, 10.888, -9.565], [1.942, 1.396, -9.55], [0.015, 0.076, -9.459], [1.927, 8.136, -7.734], [5.78, 8.148, -7.725], [3.858, 4.124, -7.716], [0.003, 4.092, -7.724], [5.763, 2.75, -7.674], [3.851, 9.503, -7.678], [1.943, 2.762, -7.659], [0.012, 9.505, -7.64], [5.776, 6.805, -5.783], [5.769, 1.364, -5.768], [1.925, 6.803, -5.784], [1.932, 1.365, -5.764], [0.004, 0.007, -5.746], [0.002, 5.441, -5.784], [3.849, -0.006, -5.763], [3.851, 5.453, -5.772], [0.0, 9.519, -3.846], [0.0, 4.08, -3.846], [3.846, 9.519, -3.846], [3.846, 4.08, -3.846], [1.923, 2.72, -3.846], [1.923, 8.159, -3.846], [5.77, 2.72, -3.846], [5.77, 8.159, -3.846], [1.923, 1.36, -1.923], [1.923, 6.8, -1.923], [5.77, 1.36, -1.923], [5.77, 6.8, -1.923], [3.846, 5.44, -1.923], [3.846, 0.0, -1.923], [0.0, 5.44, -1.923], [0.0, 0.0, -1.923], [3.846, 4.08, 0.0], [3.846, 9.519, 0.0], [0.0, 4.08, 0.0], [0.0, 9.519, 0.0], [5.77, 8.159, 0.0], [5.77, 2.72, 0.0], [1.923, 8.159, 0.0], [1.923, 2.72, 0.0], [5.77, 6.8, 1.923], [5.77, 1.36, 1.923], [1.923, 6.8, 1.923], [1.923, 1.36, 1.923], [0.0, 0.0, 1.923], [0.0, 5.44, 1.923], [3.846, 0.0, 1.923], [3.846, 5.44, 1.923], [0.0, 9.519, 3.846], [0.0, 4.08, 3.846], [3.846, 9.519, 3.846], [3.846, 4.08, 3.846], [1.923, 2.72, 3.846], [1.923, 8.159, 3.846], [5.77, 2.72, 3.846], [5.77, 8.159, 3.846], [1.916, 1.394, 5.799], [1.923, 6.778, 5.762], [5.766, 1.368, 5.784], [5.769, 6.765, 5.734], [3.84, 5.412, 5.788], [3.828, 0.022, 5.759], [0.001, 5.408, 5.803], [0.007, 0.023, 5.741], [5.764, 8.199, 7.57], [0.01, 9.509, 7.616], [3.839, 9.514, 7.648], [3.841, 4.049, 7.729], [1.924, 8.135, 7.678], [5.761, 2.701, 7.743], [7.673, 4.069, 7.775], [1.911, 2.715, 7.784], [5.706, 6.881, 9.461], [0.006, -0.018, 9.521], [3.859, 5.444, 9.612], [3.877, 10.827, 9.594], [1.901, 6.76, 9.619], [7.602, 5.509, 9.658], [5.779, 1.333, 9.668], [1.949, 1.284, 9.675], [0.006, 9.377, 11.312], [5.741, 8.071, 11.494], [1.946, 8.113, 11.529], [3.836, 9.512, 11.547], [5.917, 2.502, 11.726], [4.537, 4.715, 11.745], [7.065, 4.619, 11.793], [1.941, 1.766, 11.972], [5.661, 6.311, 12.879], [0.007, 1.803, 13.044], [1.359, 10.752, 13.059], [3.834, 2.799, 13.132], [3.609, 0.271, 13.141], [1.353, 3.732, 13.173], [1.518, 6.444, 13.241], [6.756, 10.349, 13.376], [4.675, 8.845, 13.712], [3.475, 5.138, 13.882], [0.851, 8.677, 13.908], [5.756, 1.616, 13.955], [7.236, 5.053, 14.001], [5.143, 10.59, 15.092], [0.044, 6.926, 15.113], [2.586, 10.122, 15.11], [6.468, 8.724, 15.111], [1.389, 5.085, 15.151], [2.638, 3.313, 15.143], [3.876, 1.475, 15.144], [5.232, 6.465, 15.178], [0.068, 2.911, 15.201], [5.111, 3.721, 15.196], [2.638, 7.352, 15.201], [0.141, 0.324, 15.267], [4.467, 8.683, 16.036], [3.326, 5.13, 16.146], [0.723, 8.736, 16.125], [1.927, 1.481, 16.146], [5.82, 1.542, 16.179], [7.076, 5.102, 16.18], [1.419, 3.786, 17.198], [3.924, 0.154, 17.164], [6.526, 7.427, 17.169], [5.183, 5.111, 17.295], [0.054, 1.503, 17.265], [2.622, 8.739, 17.227], [6.447, 3.319, 17.293], [1.319, 10.57, 17.243], [3.897, 6.935, 17.248], [3.901, 2.849, 17.271], [6.481, 10.122, 17.23], [1.35, 6.486, 17.266], [7.096, 5.119, 18.333], [1.972, 1.493, 18.325], [4.555, 8.764, 18.258], [3.243, 5.112, 18.32], [5.812, 1.492, 18.325], [0.685, 8.732, 18.296], [5.198, 3.761, 19.38], [0.064, 0.133, 19.359], [2.627, 7.391, 19.37], [1.33, 5.109, 19.382], [3.895, 1.487, 19.393], [6.461, 8.739, 19.358], [2.604, 3.305, 19.383], [5.175, 10.562, 19.367], [0.044, 6.934, 19.384], [0.064, 2.864, 19.411], [2.627, 10.116, 19.363], [5.188, 6.493, 19.39], [3.238, 5.098, 20.454], [5.815, 1.489, 20.45], [0.681, 8.746, 20.433], [7.107, 5.123, 20.471], [1.975, 1.502, 20.466], [4.522, 8.736, 20.398], [1.371, 3.76, 21.618], [3.952, 0.176, 21.514], [6.504, 7.382, 21.533], [5.168, 5.095, 21.508], [0.056, 1.49, 21.511], [2.614, 8.748, 21.485], [6.461, 3.31, 21.532], [1.325, 10.567, 21.495], [3.855, 6.931, 21.478], [3.908, 2.86, 21.52], [6.479, 10.111, 21.473], [1.35, 6.486, 21.524]]}, "structure_relaxed_in_r2scan": {"lattice_angstrom": [[7.693, 0.0, 0.0], [0.0, 10.879, 0.0], [0.678, 4.356, 40.845]], "species": ["Be", "Be", "Be", "Be", "Be", "Be", "Au", "Be", "Be", "Be", "Au", "Be", "Be", "Be", "Be", "Be", "Au", "Be", "Be", "Be", "Be", "Be", "Be", "Be", "Au", "Au", "Be", "Au", "Be", "Be", "Au", "Be", "Be", "Si", "Si", "Si", "Si", "Si", "Si", "Si", "Si", "Si", "Si", "Si", "Si", "Si", "Si", "Si", "Si", "Si", "Si", "Si", "Si", "Si", "Si", "Si", "Si", "Si", "Si", "Si", "Si", "Si", "Si", "Si", "Si", "Si", "Si", "Si", "Si", "Si", "Si", "Si", "Si", "Si", "Si", "Si", "Si", "Si", "Si", "Si", "Si", "Si", "Si", "Si", "Si", "Si", "Si", "Si", "Si", "Si", "Si", "Si", "Si", "Si", "Si", "Si", "Si", "Si", "Si", "Si", "Si", "Si", "Si", "Si", "Si", "Si", "Si", "Si", "Si", "Si", "Si", "Si", "Si", "Si", "Si", "Si", "Si", "Si", "Si", "Si", "Si", "Si", "Si", "Si", "Si", "Si", "Si", "Si", "Si", "Si", "Si", "Si", "Si", "Si", "Si", "Si", "Si", "Si", "Si", "Si", "Si", "Si", "Si", "Si", "Si", "Be", "Be", "Be", "Au", "Be", "Be", "Au", "Au", "Be", "Be", "Be", "Be", "Be", "Be", "Be", "Au", "Be", "Be", "Be", "Be", "Au", "Au", "Be", "Be", "Be", "Be", "Be", "Be", "Be", "Be", "Be", "Be", "Be", "Be", "Be", "Be", "Be", "Be", "Be", "Be", "Au", "Au", "Au", "Be", "Be", "Be", "Be", "Be", "Be", "Be", "Be", "Be", "Be", "Be", "Be", "Be", "Be", "Be", "Au", "Au", "Au", "Be", "Be", "Be", "Be", "Be", "Be", "Be", "Be", "Be", "Be", "Be", "Be", "Be", "Be", "Be", "Au", "Au", "Au"], "cartesian_positions_angstrom": [[3.862, 4.417, -18.301], [2.561, 0.744, -18.222], [5.189, 8.058, -18.211], [0.045, 4.457, -18.206], [6.344, 0.786, -18.188], [1.217, 7.996, -18.144], [4.36, 2.11, -17.322], [7.004, 6.634, -17.241], [3.269, 8.001, -17.195], [4.562, 6.235, -17.229], [1.965, 5.819, -17.21], [5.79, 4.412, -17.209], [2.068, 3.24, -17.231], [4.564, 10.372, -17.249], [0.614, 0.729, -17.194], [7.052, 2.617, -17.16], [7.04, 9.416, -17.13], [1.916, 9.822, -17.105], [3.86, 4.475, -16.152], [2.675, 0.691, -16.04], [1.545, 7.954, -15.942], [5.291, 7.976, -15.993], [7.645, 4.481, -15.974], [6.434, 0.91, -15.963], [0.901, 2.256, -15.416], [3.479, 9.389, -15.308], [3.294, 6.658, -15.179], [5.741, 5.817, -15.118], [1.908, 4.536, -15.068], [3.195, 2.736, -15.002], [5.634, 3.001, -15.009], [0.092, 9.138, -14.831], [5.771, 9.875, -14.773], [3.737, 4.756, -13.831], [6.377, 7.746, -13.768], [1.231, 7.455, -13.764], [0.206, 5.302, -13.779], [5.796, 1.227, -13.399], [1.98, 1.339, -13.37], [3.834, 10.792, -13.375], [0.056, 10.778, -13.354], [7.695, 4.114, -11.688], [3.866, 4.031, -11.586], [1.848, 8.216, -11.573], [5.804, 2.689, -11.538], [5.803, 8.231, -11.528], [1.914, 2.741, -11.502], [3.822, 9.491, -11.47], [-0.002, 9.614, -11.332], [1.912, 6.777, -9.705], [3.858, 5.448, -9.69], [7.693, 5.41, -9.698], [5.79, 6.784, -9.674], [5.759, 1.394, -9.572], [3.836, 10.895, -9.584], [1.928, 1.399, -9.57], [-0.001, 0.081, -9.476], [1.924, 8.139, -7.743], [5.772, 8.15, -7.727], [3.846, 4.122, -7.716], [-0.002, 4.089, -7.725], [5.753, 2.751, -7.67], [3.844, 9.511, -7.69], [1.936, 2.754, -7.669], [0.004, 9.507, -7.654], [5.77, 6.807, -5.782], [5.765, 1.361, -5.767], [1.922, 6.807, -5.788], [1.926, 1.364, -5.767], [0.002, 0.001, -5.753], [-0.001, 5.443, -5.787], [3.844, -0.007, -5.767], [3.846, 5.453, -5.775], [0.0, 9.519, -3.846], [0.0, 4.08, -3.846], [3.846, 9.519, -3.846], [3.846, 4.08, -3.846], [1.923, 2.72, -3.846], [1.923, 8.159, -3.846], [5.77, 2.72, -3.846], [5.77, 8.159, -3.846], [1.923, 1.36, -1.923], [1.923, 6.8, -1.923], [5.77, 1.36, -1.923], [5.77, 6.8, -1.923], [3.846, 5.44, -1.923], [3.846, 0.0, -1.923], [0.0, 5.44, -1.923], [0.0, 0.0, -1.923], [3.846, 4.08, 0.0], [3.846, 9.519, 0.0], [0.0, 4.08, 0.0], [0.0, 9.519, 0.0], [5.77, 8.159, 0.0], [5.77, 2.72, 0.0], [1.923, 8.159, 0.0], [1.923, 2.72, 0.0], [5.77, 6.8, 1.923], [5.77, 1.36, 1.923], [1.923, 6.8, 1.923], [1.923, 1.36, 1.923], [0.0, 0.0, 1.923], [0.0, 5.44, 1.923], [3.846, 0.0, 1.923], [3.846, 5.44, 1.923], [0.0, 9.519, 3.846], [0.0, 4.08, 3.846], [3.846, 9.519, 3.846], [3.846, 4.08, 3.846], [1.923, 2.72, 3.846], [1.923, 8.159, 3.846], [5.77, 2.72, 3.846], [5.77, 8.159, 3.846], [1.925, 1.377, 5.796], [1.928, 6.777, 5.759], [5.779, 1.348, 5.776], [5.782, 6.762, 5.732], [3.851, 5.413, 5.782], [3.839, 0.009, 5.765], [0.013, 5.402, 5.802], [0.019, 0.005, 5.754], [5.792, 8.181, 7.577], [0.027, 9.506, 7.649], [3.858, 9.497, 7.659], [3.865, 4.025, 7.704], [1.939, 8.122, 7.68], [5.785, 2.679, 7.724], [7.698, 4.045, 7.765], [1.936, 2.692, 7.775], [5.763, 6.839, 9.451], [0.022, -0.037, 9.579], [3.91, 5.411, 9.579], [3.888, 10.797, 9.613], [1.954, 6.727, 9.59], [7.659, 5.459, 9.655], [5.784, 1.318, 9.655], [1.962, 1.276, 9.687], [0.059, 9.345, 11.38], [5.795, 7.992, 11.483], [1.995, 8.038, 11.506], [3.898, 9.446, 11.545], [5.844, 2.532, 11.687], [4.582, 4.702, 11.729], [7.173, 4.567, 11.826], [1.986, 1.774, 11.98], [5.718, 6.265, 12.884], [-0.006, 2.123, 12.957], [1.281, 10.872, 13.106], [3.853, 2.824, 13.184], [3.56, 0.273, 13.142], [1.475, 3.807, 13.211], [1.481, 6.445, 13.256], [6.733, 10.402, 13.386], [4.598, 9.006, 13.745], [3.46, 5.158, 13.884], [0.883, 8.698, 13.885], [5.779, 1.643, 13.985], [7.258, 5.07, 14.02], [5.149, 10.646, 15.11], [0.028, 6.962, 15.107], [2.536, 10.158, 15.112], [6.42, 8.731, 15.091], [1.389, 5.118, 15.174], [2.659, 3.35, 15.174], [3.883, 1.5, 15.158], [5.191, 6.494, 15.186], [0.058, 2.972, 15.211], [5.126, 3.764, 15.216], [2.665, 7.39, 15.2], [0.109, 0.402, 15.287], [4.438, 8.728, 16.03], [3.325, 5.169, 16.15], [0.691, 8.779, 16.112], [1.909, 1.517, 16.154], [5.819, 1.578, 16.197], [7.055, 5.136, 16.186], [1.379, 3.811, 17.23], [3.875, 0.15, 17.191], [6.479, 7.394, 17.175], [5.168, 5.145, 17.295], [0.04, 1.545, 17.263], [2.601, 8.775, 17.211], [6.445, 3.346, 17.292], [1.298, 10.601, 17.236], [3.882, 6.969, 17.243], [3.889, 2.875, 17.295], [6.458, 10.146, 17.226], [1.336, 6.525, 17.272], [7.083, 5.159, 18.348], [1.953, 1.516, 18.353], [4.548, 8.799, 18.258], [3.222, 5.147, 18.327], [5.814, 1.517, 18.343], [0.664, 8.767, 18.301], [5.15, 3.773, 19.398], [0.019, 0.128, 19.374], [2.586, 7.408, 19.388], [1.308, 5.133, 19.384], [3.874, 1.497, 19.404], [6.443, 8.763, 19.373], [2.582, 3.326, 19.403], [5.166, 10.583, 19.375], [0.028, 6.957, 19.4], [0.041, 2.883, 19.431], [2.593, 10.134, 19.364], [5.159, 6.52, 19.382], [3.214, 5.119, 20.472], [5.806, 1.514, 20.479], [0.672, 8.766, 20.462], [7.109, 5.158, 20.493], [1.973, 1.539, 20.504], [4.509, 8.768, 20.412], [1.342, 3.783, 21.623], [3.933, 0.169, 21.531], [6.449, 7.376, 21.531], [5.159, 5.13, 21.514], [0.042, 1.515, 21.548], [2.602, 8.782, 21.51], [6.445, 3.334, 21.567], [1.321, 10.592, 21.526], [3.832, 6.956, 21.497], [3.89, 2.872, 21.54], [6.474, 10.126, 21.49], [1.321, 6.512, 21.536]]}}], "notes_on_the_results": {"notes": ["the chemical potentials given are in the middle of the range that the two crystals allow; the search could add or remove atoms at those, as if from a reservoir, and the interface energy includes what that gained; had the two crystals been their only source, with pure elements left over, the same cells would give about 1.1 J/m², or less if those elements reacted in turn"]}, "run_times": ["structure search with the learned potential PET-MAD, 3 runs (218 to 278 atoms): 729 to 1,572 s each on 16 vCPUs (AMD EPYC, Intel Xeon).", "r²SCAN relaxation in our DFT code, 2 runs (218 to 224 atoms): 174 to 245 s each on 16 vCPUs (Intel Xeon).", "r²SCAN single point in our DFT code (218 atoms): 1,530 s on 16 vCPUs (AMD EPYC).", "r²SCAN single point in our DFT code (224 atoms): 309 s on 16 vCPUs (AMD EPYC)."]}